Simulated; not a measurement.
{"formula": "Zr2Ti2BiAs", "space_group": "I4mm", "property": "relaxed structure and formation energy", "method": {"name": "r²SCAN", "program": "our DFT code", "known_error": "On compounds other than oxides and halides in our tests, it missed measured formation enthalpies by 0.06 eV per atom and volumes by 1.6% on average. Its competing phases and elements may have used any of our builds. Put on one zero, their energies agreed within 0.13 meV per atom in nine of ten, but about one magnetic run in fifty ended in another state."}, "notes": ["A learned potential took the relaxation's first steps, and DFT finished it. No distortion of lower symmetry was looked for, except any that an order of spins or orbitals brings, so the crystal may be unstable against one.", "The values with spin–orbit coupling rest on a further run, with no atom moved and the spins started along c. All the others leave it out. In our tests on six compounds, our DFT code and VASP differed by 0.01 eV per atom on average in the coupling's effect on the formation energy.", "The hull is built from a list of measured and predicted phases of these elements, in the same method. Most of those were relaxed by a learned potential and then loosely by DFT, which in a few left the potential's cell as it was.", "In our tests the cohesive energies of 22 transition metals missed by 0.4 eV per atom on average, and a compound carries its elements' errors in proportion.", "Without spin–orbit coupling, which lowers free atoms of Tl, Pb, Bi and Po, the cohesive energy is too high.", "The states at the Fermi level are averaged over about 0.1 eV.", "A label such as Zr1 counts that element's sites, in the structure's order.", "Our list of phases has no other structure of this formula, so none was compared."], "caution": "Some of these results are doubtful; see the notes after them.", "structure": {"cell": {"a": 3.907, "c": 15.523}, "sites": [["Zr", "2a", 0, 0, 0], ["Zr", "2a", 0, 0, 0.3628], ["Ti", "4b", 0, 0.5, 0.1641], ["Bi", "2a", 0, 0, 0.8022], ["As", "2a", 0, 0, 0.5432]], "relaxed_in": "r²SCAN", "before_relaxation": {"source": "a calculated one from the Open Quantum Materials Database", "space_group": "I4mm", "cell": {"a": 3.901, "c": 15.623}, "sites": [["Zr", "2a", 0, 0, 0], ["Zr", "2a", 0, 0, 0.3644], ["Ti", "4b", 0, 0.5, 0.1641], ["Bi", "2a", 0, 0, 0.8019], ["As", "2a", 0, 0, 0.5441]]}}, "values": {"formation_energy_eV_per_atom": -0.699, "energy_above_hull_meV_per_atom": 36, "cohesive_energy_eV_per_atom": 5.02, "band_gap_eV": 0.0, "states_at_fermi_level_per_eV_per_atom": 0.57, "unenhanced_sommerfeld_coefficient_mJ_per_K2_per_mol_of_atoms": 1.35, "density_g_per_cm3": 7.88, "volume_Å3_per_atom": 19.74, "magnetic_order": "antiferromagnetic", "kind_of_order_is_decided_in_this_method": false, "net_moment_μB_per_formula_unit": 0.0, "formation_energy_with_spin_orbit_eV_per_atom": -0.685, "band_gap_with_spin_orbit_eV": 0.0, "states_at_fermi_level_with_spin_orbit_per_eV_per_atom": 0.58, "dimensions_of_bonding": 3, "is_polar": true, "nearest_neighbours_Å": {"Ti–As": 2.71, "Zr–As": 2.8, "Ti–Bi": 2.9}, "neighbours": {"Zr1": "4 As at 2.84 Å, 1 Bi at 3.07 Å, 4 Ti at 3.21 Å and 4 Zr at 3.49 Å", "Zr2": "1 As at 2.80 Å, 4 Bi at 2.92 Å and 4 Zr at 3.49 Å", "Ti": "2 As at 2.71 Å, 4 Ti at 2.76 Å, 2 Bi at 2.90 Å and 2 Zr at 3.21 Å", "Bi": "4 Ti at 2.90 Å and 5 Zr (4 at 2.92 and 1 at 3.07 Å)", "As": "4 Ti at 2.71 Å and 5 Zr (1 at 2.80 and 4 at 2.84 Å)"}, "shortest_distances_of_other_pairs_Å": {"Bi–Bi": 3.91}, "lowest_mixture_of_other_formulas": [{"formula": "ZrTiAs", "space_group": "I4/mmm", "share_of_atoms": 0.5, "formation_energy_eV_per_atom": -1.1, "structure_is_from": "the Materials Project"}, {"formula": "ZrTi2Bi", "space_group": "Cmcm", "share_of_atoms": 0.333, "formation_energy_eV_per_atom": -0.318, "structure_is_from": "Alexandria"}, {"formula": "ZrBi", "space_group": "Cmcm", "share_of_atoms": 0.167, "formation_energy_eV_per_atom": -0.477, "structure_is_from": "the Materials Project"}], "energy_above_that_mixture_meV_per_atom": 36}, "notes_on_the_results": {"notes": ["Through its 4 As, Zr1 shares edges with 4 Zr, and corners with 8 Zr (Zr–As–Zr 76 to 153°). Through its 1 As, Zr2 shares corners with 4 Zr (Zr–As–Zr 76°). That count leaves out Ti and Bi.", "The formation energy is relative to ω-Zr (lower in r²SCAN than its usual form), ω-Ti (lower in r²SCAN than its usual form), rhombohedral Bi and black As (not its usual form).", "The magnetic order is undecided, since the lowest states are too close to rank with confidence. Only some starts reach its moments, and DFT often gives such a metal moments that the real one lacks, so this one's may not be real.", "In its magnetic order, a distortion strains the crystal by up to 0.3% and shifts atoms by up to 0.01 Å, which is averaged out in the structure that is given."]}, "run_times": {"relaxation_and_ground_state": ["The learned potential PET-MAD, first guess at the structure, which DFT may not use (6 atoms): 11 s on 4 vCPUs (AMD EPYC).", "Our DFT code, r²SCAN single point, 13 runs: from 8 s (6 atoms, 243 k-points, light settings) to 60 s (12 atoms, 196 k-points, spin-polarised, light settings) on 4 vCPUs (AMD EPYC), summing to 4.7 min.", "Our DFT code, r²SCAN single point, 6 runs (12 atoms, spin-polarised): from 15 s (200 k-points, light settings) to 72 s (288 k-points, light settings) on 16 vCPUs (AMD EPYC), summing to 3.2 min.", "Our DFT code, r²SCAN relaxation, 3 runs (400 k-points, spin-polarised): from 16 s (6 atoms, 6 steps) to 1.9 min (12 atoms, 6 steps) on 16 vCPUs (AMD EPYC), summing to 2.4 min.", "Our DFT code, r²SCAN single point with band energies (12 atoms, 400 k-points, bands at 282 k-points, spin-polarised): 97 s on 16 vCPUs (AMD EPYC).", "Our DFT code, r²SCAN single point with density of states (12 atoms, 96 k-points, 768-point k-mesh for the density of states, spin-polarised): 44 s on 16 vCPUs (AMD EPYC).", "Our DFT code, r²SCAN+SOC single point with density of states (12 atoms, 96 k-points, 768-point k-mesh for the density of states): 3.6 min on 16 vCPUs (AMD EPYC).", "Together these used 3.4 vCPU-hours."]}}